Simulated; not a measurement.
{"formula": "SrPd2SnSi", "space_group": "P4/nmm", "property": "phonon-limited electrical resistivity", "method": {"name": "Harmonic phonons and their coupling to the electrons by linear response in PBEsol, with spin–orbit coupling, and then the Boltzmann equation, whose result our own script scales to the converged plasma energy", "program": "dft", "known_error": "In our tests on 16 heavy metals it gave 0.6 to 1.3 times the measured resistivities, and typically 0.85 times."}, "notes": ["The mesh of phonons stands for a supercell 12 Å wide. The electrons' smearing of 0.4 eV, with which the phonons were calculated, can hide a weak charge-density wave. For the sums over the Fermi surface, the phonons and their coupling were interpolated onto a much denser mesh.", "The resistivity that is given without an axis is the inverse of the conductivity's mean over directions, the mean free path is a mean too, and the plasma energy a root mean square.", "Spin fluctuations are left out, and if they are strong here they would add to the resistivity.", "In our tests on 19 superconductors, which were without spin–orbit coupling, λ in PBEsol missed the value inferred from experiment by a factor of 1.4 on average.", "It's in PBEsol since we don't run r²SCAN's linear response with spin–orbit coupling."], "caution": "Some of these results are doubtful; see the notes after them.", "structure": {"origin_choice": 2, "cell": {"a": 4.439, "c": 10.477}, "sites": [["Sr", "2c", 0.25, 0.25, 0.2358], ["Pd", "2a", 0.75, 0.25, 0], ["Pd", "2c", 0.25, 0.25, 0.6624], ["Sn", "2b", 0.75, 0.25, 0.5], ["Si", "2c", 0.25, 0.25, 0.893]], "relaxed_in": "r²SCAN", "starting_structure": "a guess, made by putting other elements into another crystal's structure, and relaxing or resizing it with learned potentials"}, "values": {"resistivity_300K_microohm_cm": 30, "resistivity_by_axis_300K_microohm_cm": {"a": 23, "c": 78}, "resistivity_rise_300K_percent_per_K": 0.35, "resistivity_77K_microohm_cm": 6.2, "resistivity_of_8nm_wire_along_best_of_three_axes_300K_microohm_cm": 37, "current_weighted_mean_free_path_300K_nm": 5.7, "drude_lifetime_300K_fs": 7.3, "electronic_thermal_conductivity_by_wiedemann_franz_300K_W_per_m_K": 24, "plasma_energy_eV": 4.7, "plasma_energy_by_axis_eV": {"a": 5.4, "c": 2.7}, "root_mean_square_fermi_speed_1e6_m_per_s": 0.6, "states_of_both_spins_at_fermi_level_per_eV_per_atom": 0.47, "electron_phonon_coupling_lambda": 0.59, "transport_electron_phonon_coupling": 0.64, "phonon_energy_below_which_half_of_the_transport_coupling_lies_meV": 8.6, "phonon_energy_below_which_half_of_the_resistivity_at_77K_lies_meV": 7.5}, "ground_state": {"method": "r²SCAN", "program": "dft", "energy_above_hull_meV_per_atom": 0, "magnetic_order": "none"}, "notes_on_the_results": {"notes": ["The values aren't for the structure given, but for the one to which it relaxes again in PBEsol without spin–orbit coupling, where its volume is 2.5% smaller.", "In μΩ cm, the resistivity is 1207 times the transport coupling, λ_tr, over the square of the plasma energy in eV, times 0.98 for how fully 300 K excites the phonons, and times 0.90 for the rest: the current favours the states that scatter least, and the bands change within kT of the Fermi level. The rise with temperature and the value at 77 K are by Ziman's formula, which at 77 K lay 10 to 80% above the full Boltzmann equation in our tests.", "The wire is a square one along a, the best of three directions at right angles, whose walls scatter every electron diffusely. Wires in other directions may differ: in our two tests on cubic metals, they gave up to 7% more in NiAl, and about twice as much in ReO₃.", "The mean free path isn't scaled to the converged plasma energy, and its convergence with the mesh for the Fermi surface wasn't checked. With an eighth of the points on the mesh for the Fermi surface, the resistivity comes out 1% higher, and the wire's differs by 1%. The full mesh's density of states is within 3% of the converged one. The phonons' own mesh wasn't refined. At q = (0, 0, 0.5), q = (0.5, 0, 0.5) and q = (0.5, 0.5, 0.5) in the reciprocal axes of the cell that is given, where a distortion would double the primitive cell, the phonons are merely interpolated, so an instability there could be missed."]}, "run_times": {"this_property": ["PBEsol single point, 2 runs (10 atoms): 9 s (75 k-points) and 15 s (432 k-points) on 4 vCPUs (Intel Xeon).", "PBEsol relaxation (10 atoms, 196 k-points, 5 steps): 16 s on 4 vCPUs (Intel Xeon).", "PBEsol+SOC DFPT electron–phonon coupling with its ground state, Boltzmann resistivity and Eliashberg equations (10 atoms, 216 k-points, 8-point q-mesh, 4,096-point fine k- and q-mesh): 2.6 h on 60 vCPUs (Intel Xeon).", "Together these used 153 vCPU-hours."]}}